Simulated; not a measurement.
{"formula": "ScSbTe3", "space_group": "Pnma", "property": "point defect", "of": {"defect": "Sb on Sc's site"}, "method": {"name": "DD-RSH-CAM supercell at one k-point, with the atoms held where r²SCAN+rVV10 left them after a search in PBEsol, and corrected for its size", "program": "VASP 6.6.1, with our DFT code for the band gap and the permittivities, and pydefect 0.10.1 for the correction", "known_error": "This sort of defect wasn't checked systematically, but donors' levels deeper than 0.1 eV were 0.4 eV from measured ones on average, and anion vacancies' 0.2 eV."}, "notes": ["Charges from +2 to 0 were calculated, in a supercell of 60 atoms whose images lie 10.5 Å apart. There, at one mean-value k-point, away from Γ, VASP relaxed ten defect structures with PBEsol, and then, with r²SCAN+rVV10, the best at each charge that the defect held. A relaxation stops, often at its first step in the second functional, once it is predicted to gain under 4 meV more in the first or 8 meV in the second, and that gain is counted. One that runs out of steps may have up to 50 meV left. The size correction (after Kumagai and Oba) uses a static permittivity of 19 to 35 by axis.", "Only the nearest neighbours are listed, so longer bonds may be left out.", "The remaining notes are on the crystal's structure and ground state.", "Without spin–orbit coupling, a narrow gap in r²SCAN+rVV10 of a compound of Sb, Te, Hg or Tl can be too wide as well as too narrow.", "With spin–orbit coupling a gap in r²SCAN+rVV10 is usually too narrow, so it needn't be nearer the real one than the gap without."], "caution": "Some of these results are doubtful; see the notes after them.", "values": {"host_band_gap_eV": 1.17, "stable_charges": [0], "further_charges_may_be_stable": true, "transition_levels": []}, "structure": {"cell": {"a": 10.54, "b": 4.187, "c": 14.708}, "sites": [["Sc", "4c", 0.1518, 0.25, 0.0357], ["Sb", "4c", 0.047, 0.25, 0.6447], ["Te", "4c", 0.1666, 0.25, 0.4688], ["Te", "4c", 0.2885, 0.25, 0.2102], ["Te", "4c", 0.4944, 0.25, 0.6212]], "relaxed_in": "r²SCAN+rVV10", "starting_structure": "a calculated one from the Alexandria database"}, "ground_state": {"method": "r²SCAN+rVV10", "program": "our DFT code", "energy_above_hull_meV_per_atom": 21, "magnetic_order": "none"}, "notes_on_the_results": {"notes": ["VASP then ran DD-RSH-CAM on one of the defect's structures and on the perfect cell, with the atoms held. Those are the states that were stable in r²SCAN or might become so, and the hybrid hasn't tested any other charge. The valence-band top is the perfect cell's highest level, moved by r²SCAN's step from its k-point to the true top, and the gap of 1.2 eV is DD-RSH-CAM's by our DFT code. These values leave out spin–orbit coupling, which narrows the ground state's gap by 0.16 eV. DD-RSH-CAM's share of exact exchange falls from 100% at short range to 8% at long range, which is the inverse of the crystal's electronic permittivity, and is half way between at 0.4 Å.", "The defect is neutral at every Fermi level, with no level found in the gap. No positive state was found to be stable in the gap. No negative state was found to be stable in the gap.", "Counting from the valence-band top, the study from r²SCAN+rVV10's energies, in HSE06's gap of 1.2 eV, has no level in the gap.", "At a charge of 0, it has 6 Te at 2.90 to 3.18 Å, where Sc had 6 Te at 2.84 to 3.00 Å.", "No run was made at a negative charge, since the search stops where PBEsol shows no level of the defect's own for more electrons, so such a state isn't ruled out.", "The remaining notes are on the crystal's structure and ground state.", "The ground state's band edges weren't searched for again with spin–orbit coupling, so its gap with that may be too wide."]}, "run_times": {"this_property": ["Our DFT code, r²SCAN DFPT permittivity and Born charges with their ground state (20 atoms, 48 k-points, 180-point k-mesh for the density and further k-points of its own for the field's response): 9.1 min on 16 vCPUs (AMD EPYC).", "Our DFT code, RPA@r²SCAN dielectric matrix at one q-point with its ground state (20 atoms, 2 k-points, 2,707 empty bands, 100 eV screening cutoff): 2.9 min on 16 vCPUs (AMD EPYC).", "Our DFT code, DD-RSH-CAM single point (20 atoms, 24 k-points): 6.6 min on 32 vCPUs (AMD EPYC).", "Our DFT code, DD-RSH-CAM's screened stand-in single point with band energies (20 atoms, 24 k-points, bands at 5 k-points): 9.0 min on 32 vCPUs (AMD EPYC).", "Our DFT code, r²SCAN single point, 2 runs (20 atoms): 11 s (16 k-points) and 35 s (60 k-points) on 4 vCPUs.", "Our DFT code, r²SCAN single point with band energies, 2 runs (20 atoms, 48 k-points): 9 s (bands at 12 k-points) and 27 s (bands at 75 k-points) on 16 vCPUs (AMD EPYC).", "Our DFT code, r²SCAN single point with band energies (20 atoms, 32 k-points, bands at 4 k-points): 28 s on 4 vCPUs (Intel Xeon 6975P-C).", "Our DFT code, HSE06 single point with band energies (20 atoms, 24 k-points, bands at 5 k-points): 6.2 min on 32 vCPUs (AMD EPYC).", "Our DFT code, r²SCAN DFPT Γ-point phonons, permittivity and Born charges with their ground state (20 atoms, 48 k-points, 180-point k-mesh for the density and further k-points of its own for the field's response): 19 s on one H100 GPU.", "Our DFT code, r²SCAN DFPT Γ-point phonons with their ground state (20 atoms, 144 k-points): 6.0 min on 16 vCPUs (AMD EPYC).", "pydefect, finite-size charge corrections, 5 runs: 2 to 3 s each on 4 vCPUs, summing to 14 s.", "Its runs, timed or not, include those on the perfect crystal, and the semilocal search for the defect's structures."]}}